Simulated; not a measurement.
{"formula": "Sr3Sn2Ge2", "space_group": "Immm", "property": "optical response and colour of a metal", "method": {"name": "r²SCAN", "program": "dft", "known_error": "In our tests on 21 metals, its reflectance near 633 nm missed the measured one by 4 percentage points in the median, but by 19 to 28 in copper, TiN and AuAl₂, and in an earlier test by 38 in VN."}, "notes": ["The spectrum is that of independent particles, without local fields or spin–orbit coupling. The free electrons' damping isn't calculated, but taken as 0.1 eV. The transitions between bands are smeared by 0.1 eV, and their lifetimes, which would smooth peaks and dips, are left out.", "A reflectance is a flat surface's at normal incidence, and the colour is that of its mirror reflection in daylight. They and ε are means over polarisations. The film is free-standing and has that mean ε, and the sunlight is AM1.5G. The sphere is far smaller than the wavelength, and a value for a range is a mean over photon energy. The dip is the lowest clear local minimum from 390 to 750 nm, and its place is only rough.", "The lowest plasmon is taken as the first energy at which ε₁ rises through zero with an ε₂ under 2, or under 5 if that zero is sharp. The strongest peak of energy loss can lie far higher. Over 8 eV ε₁ often grazes zero, so the plasmon can be many eV wide, and another zero could have counted. Its energy hasn't been tested against measurement."], "structure": {"cell": {"a": 4.447, "b": 4.91, "c": 19.744}, "sites": [["Sr", "2a", 0, 0, 0], ["Sr", "4j", 0.5, 0, 0.179], ["Sn", "4j", 0.5, 0, 0.3539], ["Ge", "4i", 0, 0, 0.4351]], "relaxed_in": "r²SCAN", "starting_structure": "a calculated one from the Alexandria database"}, "values": {"unscreened_plasma_energy_of_free_electrons_eV": 3.4, "least_unscreened_plasma_energy_over_polarisations_eV": 1.96, "polarisation_of_plasmon_and_onset": "along a", "lowest_plasmon_eV": 11.7, "interband_onset_eV": null, "reflectance_percent": {"450 nm": 46, "550 nm": 36, "633 nm": 32, "650 nm": 31}, "permittivity_at_633_nm": {"ε1": 7.3, "ε2": 8.2}, "dip_in_reflectance": {"wavelength_nm": 720, "reflectance_percent": 27}, "interband_ε2": {"0.5 eV": 23, "0.75 eV": 26, "1 eV": 17, "1.25 eV": 8.9, "1.5 eV": 8.0, "2 eV": 8.2, "3 eV": 15, "5 eV": 5.7}, "colour_CIELAB": {"L*": 66, "a*": 0, "b*": -12, "C*": 12}, "sunlight_absorbed_by_an_opaque_piece_percent": 55, "daylight_through_a_10_nm_film_percent": 38, "width_of_hyperbolic_range_eV": 0.0, "absorption_of_a_small_sphere_in_water_um2_per_um3": {"400 to 700 nm": 11, "700 to 1350 nm": 12}, "mean_interband_ε2_from_800_to_2500_nm": 16}, "ground_state": {"method": "r²SCAN", "program": "dft", "energy_above_hull_meV_per_atom": 73, "magnetic_order": "none"}, "notes_on_the_results": {"notes": ["The free electrons' plasma energy is 3.40 eV (4.9 along a, 2.6 along b and 2.0 along c). The plasmon is given for light polarised along a, where the crystal conducts best. That polarisation's ε₁ first rises through zero at 1.55 eV, but with an ε₂ of 5.2 that is too damped to count as a plasmon. The lowest zero that is sharp, or has little loss, is the plasmon at 11.70 eV. By axis, the lowest plasmons are: none under 8 eV (a zero at 1.55 eV is too damped) along a, 1.41 eV along b and none under 8 eV (a zero at 0.28 eV is too damped) along c.", "Up to 8 eV, the mean ε₂ of the transitions between bands has local peaks of 26 at 0.7 eV and 17 at 2.8 eV. For light polarised along a, the ε₂ of the transitions between bands is already over 1 at 0.3 eV, the lowest energy that is looked at, so no onset is given. A clear window, in which it stays under 1 just above the plasmon, is looked for only where the plasmon lies under 5 eV.", "At 633 nm, by axis, ε is 7.4 + 10i along a, 5.4 + 3.4i along b and 9.2 + 11i along c. Depending on the polarisation, it reflects 36% along a, 21% along b and 38% along c, a contrast of 17 points.", "Between 0.5 and 5 eV, a small sphere of it in water absorbs with its most prominent peak at 1.29 eV, where its cross-section for each volume is 20 μm² per μm³ and ε is −2.6 + 3.3i for the polarisation that absorbs most. By 5 eV that cross-section has risen further, to 86. The sphere's plasmon needs ε₁ near −3.5 and a small ε₂.", "From 2.76 eV to 4.26 eV, ε₁ is negative for one polarisation and positive for another, and that is the widest of several such stretches. But to count as hyperbolic it has to be larger in size than ε₂ in both, and no such range is 0.05 eV wide. Within that stretch it comes nearest at 3.36 eV, where ε is −6.4 + 11i along a, 5.8 + 7.3i along b and −3.3 + 11i along c."]}, "run_times": {"this_property": ["r²SCAN single point with independent-particle optics (7 atoms, 320 k-points, 160-point k-mesh for the optics, 118 bands, k·p interpolation between the k-points): 91 s on 4 vCPUs (AMD EPYC)."]}}